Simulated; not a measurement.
{"series": "Guests making the same hops into vacancies of amorphous Ti₃₅Al₁₅N₅₀, in which only the guest changes", "guest": "V", "host": "amorphous Ti₃₅Al₁₅N₅₀", "what": "One V atom on a site of Ti, hopping into a vacancy of that site's element beside it. A real glass needn't diffuse by vacancies, which can close up, above all when it's warm.", "method": "Plane-wave PAW DFT in our DFT code, in neutral cells at the host's own lattice, with a Gaussian smearing of 0.1 eV and no vibrational terms. r²SCAN relaxed the atoms to about 0.025 eV/Å, and ran climbing-image elastic bands to 0.06, at the one k-point (¼, ¼, ¼) and without the program's default test that a top has only one unstable direction. Its energies are single points with a search for lower electronic states, on a shifted 2×2×2 mesh, with a smooth cutoff centred on 510 eV, and are extrapolated to no smearing. PBEsol and RPBE have the same structures, scaled to the host's volume in that functional, with no relaxation or search of their own, so a very low barrier can come out negative. They start from r²SCAN's state, or for a foreign guest from V to Ni afresh, with a moment on it.", "search": "The learned potential PET-MAD-S 1.6 tried 24 random vacancies, each with up to three of its nearest like atoms. 23 stayed open at both ends of a hop with a barrier, and each took its easiest such hop. r²SCAN ran 12 of them for the host's own atom, and these are among those that it confirmed. So they aren't a fair sample of all its sites, and probably favour that atom over a guest. A guest starts from that atom's band. The potential also relaxed three bowed paths for it, and r²SCAN ran the lowest that went another way, if that was about as low. Other neighbours' hops, and the vacancy's way back round the guest, weren't tried.", "definitions": "The substitution energy is that of exchanging a host atom for the guest, with both elements as reservoirs. It and the binding count from any lower state to which the host relaxed once its atom was put back (host_settled_by_eV). A vacancy's formation energy is against its own element too. The binding is positive where the guest makes the vacancy cheaper to form. The barrier is the path's top over its start. The activation over the host's own atom is the guest's barrier, less that atom's on the same hop and less the binding. An element's reference is its crystal, relaxed in each functional: body-centred cubic V; hexagonal close-packed Ti. A rate is (kT/h) exp(−barrier/kT), with that prefactor assumed, for a guest that is already at the start. It ignores the hop back, and so is no rate of diffusion. Neighbours lie within 0.45 Å of the sum of the two covalent radii. Charges and volumes are Bader's, and are null where the program warned of unstable basins at or beside the guest, and for Be, whose charges proved erratic. Moments are Hirshfeld's, and in a host that is otherwise no magnet a small one on the cell alone may be an artefact. atoms_near lists those within 3.6 Å of the guest, by their x, y and z from it in Å. band is at the one k-point, and gives each image's distance of the guest from its start in Å, and its energy in eV. Of the other bands, an unfinished one was usually stopped as too high, so its top is no saddle, and one to no well ends under 0.05 eV below its top. band's_warnings are the program's own codes. estimated_change_at_a_relaxed_volume_eV comes from the pressures and the bulk modulus, and isn't included in any value.", "lab_check": "This sort of host hasn't been checked. In metallic glasses, changes between guests in the main method's mean activation over the host's own atom missed those in measured activation energies of diffusion by 105% of their size.", "known_errors": "Sites differ, and one guest's barriers in one host scatter by a median 60% of their mean. A missed path leaves a barrier too high. Twice as many bowed paths from another seed moved 48 barriers by a mean of 0.000 eV (0.0% of their mean size). Going from the one k-point to the mesh moved 1309 barriers of voids and vacancies by a mean of 0.05 eV (5% of their mean size), and a 3×3×3 mesh then moved 16 voids' barriers by a mean of 0.02 eV (1% of their mean size). VASP's r²SCAN, on the same structures, differed from 23 barriers by a mean of 0.005 eV (0.5% of their mean size). The test of a top's order left 13 voids' barriers unchanged, 12 of them in metallic glasses. Three more, in trial cells of nitrides, gave no comparison, as the repeat found a lower start. No larger cell was tried.", "the_host": {"cells": "3 periodic cells with no surface, chosen from four or five for a low energy and no strong Bragg peak, though so small a cell can be partly ordered or demixed. Learned potentials quenched them from the melt (NEP89, under 1 GPa, at about 400 K/ps; PET-MAD-S 1.6 at about 200 K/ps), with springs to keep hot anions from pairing. The learned PET-MAD-S 1.6 annealed each briefly and kept whichever of 430 or more local disturbances, swaps of unlike atoms among them, lowered it, and r²SCAN relaxed it to about zero stress. Such a glass can still settle further, and a deposited film can be more porous, less pure or crystalline.", "atoms_in_a_cell": {"Al": 18, "N": 60, "Ti": 42}, "in_r²SCAN_without_spin": {"density_g_cm3": 4.16, "one_cell's_rough_bulk_modulus_GPa": 170, "states_at_the_Fermi_level_per_eV_and_atom": 0.29, "mean_Bader_charges_e": {"Al": 2.34, "N": -1.94, "Ti": 1.77}}}, "over_the_hops": {"on_Ti_sites": {"substitution_energy_eV": {"count": 4, "mean": {"r²SCAN": 1.06, "PBEsol": 1.2, "RPBE": 1.1}, "r²SCAN's_range": [0.89, 1.31], "r²SCAN's_standard_error": 0.1, "methods'_agreement_beyond_0.05_eV": {"on_each_member's_sign": {"agree": 4, "disagree": 0}, "on_each_pair's_order": {"agree": 4, "disagree": 0, "too_close_to_tell": 2}}}, "binding_to_the_vacancy_eV": {"count": 2, "mean": {"r²SCAN": -0.1, "PBEsol": -0.2, "RPBE": -0.14}, "r²SCAN's_range": [-0.14, -0.07], "r²SCAN's_standard_error": 0.04, "methods'_agreement_beyond_0.05_eV": {"on_each_member's_sign": {"agree": 2, "disagree": 0}, "on_each_pair's_order": {"agree": 0, "disagree": 1}}}, "barrier_eV": {"count": 4, "mean": {"r²SCAN": 0.66, "PBEsol": 1.03, "RPBE": 0.79}, "r²SCAN's_range": [0.27, 1.08], "r²SCAN's_standard_error": 0.18, "methods'_agreement_beyond_0.05_eV": {"on_each_member's_sign": {"agree": 4, "disagree": 0}, "on_each_pair's_order": {"agree": 6, "disagree": 0}}}, "activation_over_the_host's_own_atom_eV": {"count": 2, "mean": {"r²SCAN": 0.17, "PBEsol": 0.56, "RPBE": 0.37}, "r²SCAN's_range": [0.02, 0.31], "r²SCAN's_standard_error": 0.14, "methods'_agreement_beyond_0.05_eV": {"on_each_member's_sign": {"agree": 1, "disagree": 0, "too_close_to_tell": 1}, "on_each_pair's_order": {"agree": 1, "disagree": 0}}}}}, "hops": [{"hop": 1, "cell": 1, "between_sites_of": "Ti", "barrier_eV": {"r²SCAN": 0.27, "PBEsol": 0.63, "RPBE": 0.45}, "end_over_start_eV": {"r²SCAN": -1.33, "PBEsol": -1.34, "RPBE": -1.57}, "substitution_energy_eV": {"r²SCAN": 0.9, "PBEsol": 1.13, "RPBE": 0.96}, "binding_to_the_vacancy_eV": {"r²SCAN": -0.07, "PBEsol": -0.27, "RPBE": -0.2}, "activation_over_the_host's_own_atom_eV": {"r²SCAN": 0.02, "PBEsol": 0.49, "RPBE": 0.28}, "barrier_of_the_host's_own_atom_eV": {"r²SCAN": 0.31, "PBEsol": 0.4, "RPBE": 0.37}, "vacancy's_formation_energy_with_no_guest_eV": {"r²SCAN": 3.22, "RPBE": 2.9}, "log10_of_the_hop's_rate_per_s": {"100 °C": {"r²SCAN": 9.3, "PBEsol": 4.4, "RPBE": 6.8, "spread": 4.9}, "400 °C": {"r²SCAN": 11.1, "PBEsol": 8.5, "RPBE": 9.8, "spread": 2.6}}, "in_r²SCAN": {"with_no_vacancy": {"distance_from_the_site_Å": 0.1, "neighbours": {"Al": {"count": 1, "shortest_Å": 3.11, "mean_Å": 3.11}, "N": {"count": 4, "shortest_Å": 1.98, "mean_Å": 2.03}, "Ti": {"count": 7, "shortest_Å": 2.73, "mean_Å": 2.97}}, "charge_e": 1.35, "volume_Å³": 11.7, "moment_μB": 1.4, "cell's_moment_μB": 1.9, "moment's_size_in_each_method_μB": {"r²SCAN": 1.4, "PBEsol": 0.5, "RPBE": 1.0}}, "at_the_start": {"neighbours": {"N": {"count": 4, "shortest_Å": 1.97, "mean_Å": 2.05}, "Ti": {"count": 6, "shortest_Å": 2.75, "mean_Å": 3.0}}, "charge_e": 1.46, "volume_Å³": 11.7, "moment_μB": 1.8, "cell's_moment_μB": 0.9, "moment's_size_in_each_method_μB": {"r²SCAN": 1.8, "PBEsol": 1.0, "RPBE": 1.5}, "atoms_near": "N -0.10 1.71 0.97; N 2.01 -0.17 0.38; N -0.79 -1.40 -1.32; N -0.54 -1.04 1.72; Ti -1.25 -2.40 0.45; Ti 1.43 -1.25 1.99; Ti 1.80 1.68 1.31; Ti -0.48 0.66 2.74; Al -0.33 -0.76 -3.08; Ti 3.05 1.01 -0.91; N -3.14 0.85 -0.80; N 1.60 0.59 2.95; N 0.70 0.75 -3.29; Ti 3.00 -1.87 -0.16; Ti 0.69 2.58 -2.41"}, "at_the_top": {"neighbours": {"N": {"count": 5, "shortest_Å": 2.0, "mean_Å": 2.27}, "Ti": {"count": 4, "shortest_Å": 2.71, "mean_Å": 2.94}}, "charge_e": 1.48, "volume_Å³": 11.9, "moment_μB": 2.2, "cell's_moment_μB": 1.5, "moment's_size_in_each_method_μB": {"r²SCAN": 2.2, "PBEsol": 1.8, "RPBE": 2.0}, "atoms_near": "N 0.45 1.63 1.06; N -0.22 -1.62 -1.31; N -0.01 -1.14 1.76; N -2.33 0.61 -0.73; N 2.61 -0.32 0.41; Ti -0.65 -2.59 0.50; Ti 0.12 0.54 2.84; Ti 2.31 1.48 1.29; Ti 1.98 -1.36 1.99; Al 0.29 -0.94 -3.05; Al -2.00 -1.67 -2.10; Al -1.82 1.23 -2.67; N -2.57 -2.38 0.32; N 1.31 0.59 -3.22; N -0.60 2.72 -2.21"}, "moving_most_across_the_top": "the guest", "at_the_end": {"neighbours": {"Al": {"count": 2, "shortest_Å": 2.86, "mean_Å": 2.97}, "N": {"count": 4, "shortest_Å": 1.77, "mean_Å": 1.87}, "Ti": {"count": 4, "shortest_Å": 2.74, "mean_Å": 3.05}}, "charge_e": 1.77, "volume_Å³": 9.4, "moment_μB": 0.6, "cell's_moment_μB": 1.8, "moment's_size_in_each_method_μB": {"r²SCAN": 0.6, "PBEsol": 0.0, "RPBE": 0.3}}, "jump_Å": 2.82, "neighbours_left_behind": 8, "other_atoms_that_moved_over_1_Å": ["N 1.2"], "band": [[0.0, 0.0], [0.6, 0.31], [1.2, -0.04], [1.4, -0.34], [1.4, -0.5], [1.4, -0.45], [1.6, -0.15], [1.7, -0.04], [1.9, -0.14], [2.4, -0.59], [2.8, -1.3]], "band's_warnings": ["neb_electronic_states"], "moved_with_spin": true, "rise_in_the_cell's_pressure_from_start_to_top_GPa": -0.03, "estimated_change_at_a_relaxed_volume_eV": {"barrier": 0.0}}}, {"hop": 2, "cell": 1, "between_sites_of": "Ti", "no_binding": "Beside the vacancy the guest led to an arrangement that is lower for the host's own atom too, and that gain would count as binding.", "doubts": ["Some of these results are doubtful; see the notes after them."], "barrier_eV": {"r²SCAN": 1.08, "PBEsol": 1.53, "RPBE": 1.15}, "end_over_start_eV": {"r²SCAN": -0.63, "PBEsol": -1.03, "RPBE": -0.83}, "substitution_energy_eV": {"r²SCAN": 1.13, "PBEsol": 1.14, "RPBE": 1.09}, "barrier_of_the_host's_own_atom_eV": {"r²SCAN": 0.92, "PBEsol": 0.98, "RPBE": 0.81}, "log10_of_the_hop's_rate_per_s": {"100 °C": {"r²SCAN": -1.7, "PBEsol": -7.8, "RPBE": -2.7, "spread": 6.1}, "400 °C": {"r²SCAN": 5.1, "PBEsol": 1.7, "RPBE": 4.5, "spread": 3.4}}, "in_r²SCAN": {"with_no_vacancy": {"distance_from_the_site_Å": 0.1, "neighbours": {"Al": {"count": 2, "shortest_Å": 2.54, "mean_Å": 2.68}, "N": {"count": 4, "shortest_Å": 1.91, "mean_Å": 2.08}, "Ti": {"count": 5, "shortest_Å": 2.87, "mean_Å": 3.0}}, "charge_e": null, "moment_μB": 1.4, "cell's_moment_μB": 0.9, "moment's_size_in_each_method_μB": {"r²SCAN": 1.4, "PBEsol": 0.0, "RPBE": 0.7}}, "at_the_start": {"neighbours": {"Al": {"count": 1, "shortest_Å": 2.62, "mean_Å": 2.62}, "N": {"count": 3, "shortest_Å": 1.87, "mean_Å": 1.92}, "Ti": {"count": 4, "shortest_Å": 2.75, "mean_Å": 3.16}}, "charge_e": 1.31, "volume_Å³": 12.6, "moment_μB": 1.0, "cell's_moment_μB": 0.6, "moment's_size_in_each_method_μB": {"r²SCAN": 1.0, "PBEsol": 0.0, "RPBE": 0.6}, "atoms_near": "N 1.39 0.02 1.25; N -1.08 1.42 0.68; N 0.04 0.68 -1.84; Al -1.13 -2.31 -0.46; Ti -0.49 2.48 -1.08; Ti -1.39 0.74 2.72; Ti -0.32 -0.90 -3.04; Al 3.00 -0.83 0.74; Al -2.90 1.42 0.17; N 1.81 2.84 0.89; N -0.64 -0.93 3.36; Ti 1.98 1.58 2.52"}, "at_the_top": {"neighbours": {"Al": {"count": 2, "shortest_Å": 2.64, "mean_Å": 2.69}, "N": {"count": 4, "shortest_Å": 2.05, "mean_Å": 2.28}, "Ti": {"count": 5, "shortest_Å": 2.61, "mean_Å": 3.09}}, "charge_e": 1.09, "volume_Å³": 13.3, "moment_μB": 2.2, "cell's_moment_μB": 1.8, "moment's_size_in_each_method_μB": {"r²SCAN": 2.2, "PBEsol": 1.8, "RPBE": 2.0}, "atoms_near": "N -1.11 1.25 -1.19; N 1.34 -1.59 0.63; N 0.40 0.63 2.22; N 0.41 -1.16 -2.24; Ti 0.24 -2.52 -0.63; Al 2.00 -0.25 1.70; Al -2.16 -1.55 0.63; Ti -1.45 -0.38 -2.36; N 1.49 2.28 -1.45; Ti -1.35 0.94 2.81; Ti -1.53 2.91 -0.24; Al 2.02 2.63 0.41; N -2.23 2.11 1.54; N 3.12 1.12 1.00; Ti -0.13 2.37 -2.57"}, "moving_most_across_the_top": "the guest", "at_the_end": {"neighbours": {"Al": {"count": 1, "shortest_Å": 3.09, "mean_Å": 3.09}, "N": {"count": 4, "shortest_Å": 1.87, "mean_Å": 1.9}, "Ti": {"count": 5, "shortest_Å": 2.68, "mean_Å": 2.95}}, "charge_e": 1.67, "volume_Å³": 9.5, "moment_μB": 0.0, "cell's_moment_μB": 0.9}, "jump_Å": 2.67, "neighbours_left_behind": 5, "other_atoms_that_moved_over_1_Å": ["Ti 1.5", "Ti 1.4", "N 1.3", "N 1.1"], "band": [[0.0, 0.0], [0.1, 0.08], [0.2, 0.4], [0.8, 0.58], [1.4, 1.07], [2.3, 0.57], [2.7, 0.2], [2.7, -0.04], [2.7, -0.22], [2.7, -0.54]], "band's_warnings": ["neb_electronic_states"], "moved_with_spin": true, "rise_in_the_cell's_pressure_from_start_to_top_GPa": 1.24, "estimated_change_at_a_relaxed_volume_eV": {"barrier": 0.01}}, "notes_on_the_results": {"doubts": ["At the start, a host atom lies over 1 Å from its place in the hop of the host's own atom.", "At the end, a host atom lies over 1 Å from its place in the hop of the host's own atom."]}}, {"hop": 3, "cell": 2, "between_sites_of": "Ti", "barrier_eV": {"r²SCAN": 0.79, "PBEsol": 1.21, "RPBE": 0.9}, "end_over_start_eV": {"r²SCAN": -1.04, "PBEsol": -0.76, "RPBE": -0.9}, "substitution_energy_eV": {"r²SCAN": 0.89, "PBEsol": 0.94, "RPBE": 0.9}, "binding_to_the_vacancy_eV": {"r²SCAN": -0.14, "PBEsol": -0.13, "RPBE": -0.08}, "activation_over_the_host's_own_atom_eV": {"r²SCAN": 0.31, "PBEsol": 0.62, "RPBE": 0.45}, "barrier_of_the_host's_own_atom_eV": {"r²SCAN": 0.62, "PBEsol": 0.72, "RPBE": 0.52}, "vacancy's_formation_energy_with_no_guest_eV": {"r²SCAN": 2.84, "PBEsol": 3.07, "RPBE": 2.36}, "log10_of_the_hop's_rate_per_s": {"100 °C": {"r²SCAN": 2.2, "PBEsol": -3.4, "RPBE": 0.7, "spread": 5.6}, "400 °C": {"r²SCAN": 7.2, "PBEsol": 4.1, "RPBE": 6.4, "spread": 3.1}}, "in_r²SCAN": {"with_no_vacancy": {"distance_from_the_site_Å": 0.1, "neighbours": {"N": {"count": 5, "shortest_Å": 1.93, "mean_Å": 2.04}, "Ti": {"count": 7, "shortest_Å": 2.52, "mean_Å": 2.79}}, "charge_e": 1.52, "volume_Å³": 8.7, "moment_μB": 0.8, "cell's_moment_μB": 2.5, "moment's_size_in_each_method_μB": {"r²SCAN": 0.9, "PBEsol": 0.0, "RPBE": 0.1}}, "at_the_start": {"neighbours": {"N": {"count": 6, "shortest_Å": 1.87, "mean_Å": 2.14}, "Ti": {"count": 6, "shortest_Å": 2.55, "mean_Å": 2.75}}, "charge_e": null, "moment_μB": 0.7, "cell's_moment_μB": 0.5, "moment's_size_in_each_method_μB": {"r²SCAN": 0.7, "PBEsol": 0.0, "RPBE": 0.0}, "atoms_near": "N 0.78 1.30 -1.09; N -1.10 1.40 0.82; N -1.51 -0.59 -1.22; N 0.53 -1.98 -0.25; N 1.34 0.94 1.80; N -1.71 -0.91 1.53; Ti -0.49 0.31 2.48; Ti 0.56 2.56 0.58; Ti -0.55 0.78 -2.51; Ti -1.45 -2.33 0.31; Ti -2.87 0.36 0.36; Ti -0.13 -2.08 -2.05; Al 3.05 0.54 1.02; N 0.55 -0.71 -3.34; N 0.37 -1.59 3.18"}, "at_the_top": {"neighbours": {"Al": {"count": 1, "shortest_Å": 2.82, "mean_Å": 2.82}, "N": {"count": 6, "shortest_Å": 1.89, "mean_Å": 2.26}, "Ti": {"count": 6, "shortest_Å": 2.62, "mean_Å": 2.93}}, "charge_e": null, "moment_μB": 1.5, "cell's_moment_μB": 1.4, "moment's_size_in_each_method_μB": {"r²SCAN": 1.5, "PBEsol": 0.9, "RPBE": 1.2}, "atoms_near": "N 0.21 1.47 -1.18; N -0.10 -2.00 -0.28; N 0.81 1.00 1.80; N -1.61 1.33 0.74; N -2.16 -0.55 -1.25; Ti -1.09 0.27 2.36; N 2.57 -0.34 -0.51; Ti 0.00 2.61 0.48; Al 2.53 0.50 1.13; Ti -1.16 0.83 -2.46; Ti -2.02 -2.11 0.36; Ti -0.81 -2.04 -2.07; N -2.48 -0.86 1.66; N -0.11 -0.66 -3.33; Ti -3.43 0.40 0.36; N -0.25 -1.59 3.13"}, "moving_most_across_the_top": "the guest", "at_the_end": {"neighbours": {"Al": {"count": 1, "shortest_Å": 3.05, "mean_Å": 3.05}, "N": {"count": 4, "shortest_Å": 1.82, "mean_Å": 1.9}, "Ti": {"count": 6, "shortest_Å": 2.83, "mean_Å": 3.1}}, "charge_e": 1.73, "volume_Å³": 9.5, "moment_μB": 1.0, "cell's_moment_μB": 1.8, "moment's_size_in_each_method_μB": {"r²SCAN": 1.0, "PBEsol": 0.3, "RPBE": 0.7}}, "jump_Å": 2.88, "neighbours_left_behind": 9, "other_atoms_that_moved_over_1_Å": [], "band": [[0.0, 0.0], [0.1, 0.15], [0.2, 0.51], [0.6, 0.83], [1.1, 0.19], [1.3, 0.08], [1.6, 0.13], [1.9, -0.34], [2.2, -0.37], [2.7, -0.74], [2.9, -1.03]], "moved_with_spin": true, "rise_in_the_cell's_pressure_from_start_to_top_GPa": 0.29, "estimated_change_at_a_relaxed_volume_eV": {"barrier": 0.0}}}, {"hop": 4, "cell": 3, "between_sites_of": "Ti", "no_binding": "The guest's places with and without the vacancy are 1.3 Å apart, so the difference between two sites might count as binding.", "barrier_eV": {"r²SCAN": 0.51, "PBEsol": 0.76, "RPBE": 0.67}, "end_over_start_eV": {"r²SCAN": -0.13, "PBEsol": -0.16, "RPBE": -0.04}, "substitution_energy_eV": {"r²SCAN": 1.31, "PBEsol": 1.59, "RPBE": 1.45}, "barrier_of_the_host's_own_atom_eV": {"r²SCAN": 0.59, "PBEsol": 0.45, "RPBE": 0.56}, "vacancy's_formation_energy_with_no_guest_eV": {"r²SCAN": 2.75, "PBEsol": 3.31, "RPBE": 2.3}, "log10_of_the_hop's_rate_per_s": {"100 °C": {"r²SCAN": 6.1, "PBEsol": 2.6, "RPBE": 3.8, "spread": 3.5}, "400 °C": {"r²SCAN": 9.4, "PBEsol": 7.5, "RPBE": 8.1, "spread": 1.9}}, "in_r²SCAN": {"with_no_vacancy": {"distance_from_the_site_Å": 0.1, "neighbours": {"Al": {"count": 4, "shortest_Å": 2.67, "mean_Å": 2.86}, "N": {"count": 5, "shortest_Å": 1.92, "mean_Å": 2.05}, "Ti": {"count": 4, "shortest_Å": 2.81, "mean_Å": 3.13}}, "charge_e": 1.69, "volume_Å³": 8.5, "moment_μB": 1.4, "cell's_moment_μB": 1.1, "moment's_size_in_each_method_μB": {"r²SCAN": 1.4, "PBEsol": 0.8, "RPBE": 1.2}}, "at_the_start": {"neighbours": {"Al": {"count": 2, "shortest_Å": 2.75, "mean_Å": 2.91}, "N": {"count": 4, "shortest_Å": 1.86, "mean_Å": 1.95}, "Ti": {"count": 3, "shortest_Å": 2.91, "mean_Å": 3.19}}, "charge_e": 1.75, "volume_Å³": 9.9, "moment_μB": 1.4, "cell's_moment_μB": 2.0, "moment's_size_in_each_method_μB": {"r²SCAN": 1.4, "PBEsol": 1.1, "RPBE": 1.3}, "atoms_near": "N -0.75 -1.45 -0.90; N -0.61 1.65 -0.78; N 1.85 0.69 -0.13; N 0.53 -0.13 1.94; Al 1.72 1.34 1.68; Ti 1.35 2.45 -0.80; Al -2.57 -1.18 -1.17; Ti -0.18 -1.13 -2.94; N -1.76 1.75 2.00; Al -1.74 2.67 0.33; N -3.27 -0.04 0.15; Al -0.88 -0.72 3.08; N 1.65 -2.30 -2.02; Ti 1.71 -1.55 2.65; N 1.35 3.08 1.10; Ti 0.19 -3.24 -1.51; N 0.14 -3.56 0.44"}, "at_the_top": {"neighbours": {"Al": {"count": 1, "shortest_Å": 2.91, "mean_Å": 2.91}, "N": {"count": 5, "shortest_Å": 1.97, "mean_Å": 2.17}, "Ti": {"count": 6, "shortest_Å": 2.93, "mean_Å": 3.18}}, "charge_e": 1.67, "volume_Å³": 10.3, "moment_μB": 1.9, "cell's_moment_μB": 3.0, "moment's_size_in_each_method_μB": {"r²SCAN": 1.9, "PBEsol": 1.7, "RPBE": 1.8}, "atoms_near": "N -1.48 -1.11 -0.69; N 1.55 1.33 0.06; N 0.12 0.41 2.05; N 0.97 -1.21 -1.66; N -0.98 2.16 -0.65; N -0.21 -2.74 0.69; Al 1.21 1.91 1.83; Ti -0.32 -2.61 -1.28; Ti -0.69 -0.54 -2.82; Ti 0.91 3.00 -0.60; Ti 1.28 -0.94 2.88; Ti -2.10 -2.38 1.04; Al -3.16 -0.54 -1.04; N 2.59 -1.54 1.52; Ti 3.10 1.02 -0.90; Al -1.33 -0.05 3.17"}, "moving_most_across_the_top": "the guest", "at_the_end": {"neighbours": {"Al": {"count": 1, "shortest_Å": 2.96, "mean_Å": 2.96}, "N": {"count": 6, "shortest_Å": 1.96, "mean_Å": 2.15}, "Ti": {"count": 7, "shortest_Å": 2.79, "mean_Å": 3.08}}, "charge_e": 1.72, "volume_Å³": 8.8, "moment_μB": 1.5, "cell's_moment_μB": 2.1, "moment's_size_in_each_method_μB": {"r²SCAN": 1.5, "PBEsol": 1.1, "RPBE": 1.4}}, "jump_Å": 1.66, "neighbours_left_behind": 3, "other_atoms_that_moved_over_1_Å": [], "band": [[0.0, 0.0], [0.0, 0.06], [0.1, 0.11], [0.3, 0.35], [0.8, 0.49], [1.2, 0.08], [1.6, -0.12], [1.7, -0.1]], "band's_warnings": ["neb_electronic_states", "neb_end_point"], "moved_with_spin": true, "rise_in_the_cell's_pressure_from_start_to_top_GPa": -0.05, "estimated_change_at_a_relaxed_volume_eV": {"barrier": 0.0}}}], "run_times": ["r²SCAN relaxations and elastic bands in our DFT code, for a hop into a vacancy, 4 runs (119 atoms): 36 to 44 s each on one H200.", "searches for lower electronic states, and single points in r²SCAN, PBEsol and RPBE, in our DFT code, 6 runs (119 to 120 atoms): 34 to 154 s each on one H200.", "a search for paths on the learned potential PET-MAD-S 1.6, 4 runs (119 atoms): 626 to 881 s each on 4 vCPUs (AMD EPYC).", "r²SCAN relaxations and elastic bands in our DFT code, for a hop into a vacancy, 4 runs (119 atoms): 75 to 286 s each on one H100.", "searches for lower electronic states, and single points in r²SCAN, PBEsol and RPBE, in our DFT code, 9 runs (119 to 120 atoms): 29 to 130 s each on one H100.", "r²SCAN relaxations in our DFT code, of a guest on the host's site, 4 runs (120 atoms): 212 to 542 s each on 8 vCPUs (AMD EPYC 9755).", "r²SCAN relaxation of an element's crystal in our DFT code, 2 runs (1 to 2 atoms): 10 to 12 s each on 8 vCPUs (AMD EPYC).", "PBEsol relaxation of an element's crystal in our DFT code, 2 runs (1 to 2 atoms): 8 s each on 8 vCPUs (AMD EPYC).", "RPBE relaxation of an element's crystal in our DFT code, 2 runs (1 to 2 atoms): 8 s each on 8 vCPUs (AMD EPYC)."]}